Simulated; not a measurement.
{"formula": "YbAgF4", "space_group": "I4/mcm", "property": "magnetic ground state among collinear orders", "method": {"name": "r²SCAN", "program": "dft", "known_error": "On compounds of Ce, Yb and the actinides in our tests, it told rightly whether a magnet has a net moment or is an antiferromagnet in 29 of 41, and gave moments to 30 of 43 that have no magnetic order. Its competing phases and elements may have used any of our builds. Put on one zero, their energies agreed within 0.13 meV per atom in nine of ten, but about one magnetic run in fifty ended in another state."}, "notes": ["The moments are spins alone, and a site's is that within a sphere whose radius is about 0.4 of its atom's shortest bond.", "The values with spin–orbit coupling rest on a further run, with no atom moved and the spins started along c. All the others leave it out.", "r²SCAN binds trivalent Yb too weakly, by about 0.6 eV for each Yb atom beyond its usual error, and divalent YbCl₂ by 0.4, in our tests against measurement. It also puts Yb's filled 4f levels too high, which narrows the gap of a compound of divalent Yb or closes it.", "Beside the open 4f shell of trivalent Ce, Eu or Yb, the gap in r²SCAN usually opens at the 4f levels, and was 4 to 8 times too narrow in our tests on five oxides."], "caution": "Some of these results are doubtful; see the notes after them.", "values": {"magnetic_order": "antiferromagnetic", "kind_of_order_is_decided_in_this_method": false, "net_moment_μB_per_formula_unit": 0.0, "site_moments_μB": {"Yb": [0.92, -0.92]}, "with_spin_orbit": {"sizes_of_spin_moments_μB": {"Yb": 0.85}}, "without_it_on_the_same_k_points": {"sizes_of_spin_moments_μB": {"Yb": 0.92}}, "list_of_orders": [{"order": "the ground state's order (spins opposed in all of the Yb–Yb pairs at 3.74 Å and all at 5.97 Å)", "energy_meV_per_magnetic_atom": -0.2}, {"order": "spins opposed in none of the Yb–Yb pairs at 3.74 Å and all at 5.97 Å", "energy_meV_per_magnetic_atom": -0.1}, {"order": "spins opposed in half of the Yb–Yb pairs at 3.74 Å and all at 5.97 Å", "energy_meV_per_magnetic_atom": 0.0}, {"order": "parallel spins", "energy_meV_per_magnetic_atom": 0}]}, "structure": {"cell": {"a": 5.292, "c": 11.94}, "sites": [["Ag", "4d", 0, 0.5, 0], ["Yb", "4a", 0, 0, 0.25], ["F", "16l", 0.2094, 0.7094, 0.1479]], "relaxed_in": "r²SCAN", "starting_structure": "a guess, made by putting other elements into another crystal's structure, and relaxing or resizing it with learned potentials"}, "ground_state": {"method": "r²SCAN", "program": "dft", "energy_above_hull_meV_per_atom": 0}, "notes_on_the_results": {"notes": ["By their coarse meshes of k-points, the list's energies can be several meV off.", "The lowest orders that were compared lie within 1 meV per magnetic atom of each other, so in this method the crystal would order only below about 10 K, if at all, unless other pairs of spins couple more strongly.", "The magnetic order is undecided, since the lowest states are too close to rank with confidence. One of them has a net moment of 1.0 μB per formula unit, and the values are for another. Spins are opposed in all of the Yb–Yb pairs at 3.74 Å and in none at 5.29 Å. The spins form alternating (101) layers, 2.4 Å apart.", "This is the lowest state found from eight collinear starts. The list's distances and energies, per Yb, are from rougher runs with fewer k-points, on the structure relaxed from parallel spins. With the full k-points, and relaxed only where that promised a gain, this state lies 0.2 meV per Yb below parallel spins. Relaxing this order promised next to no gain, so its structure is the one to which the parallel start relaxed. The gap depends on the order: in r²SCAN and on the same k-points, another state, with a net moment of 1.0 μB per formula unit, has a gap that is 0.07 eV narrower. The list leaves out further states, from +0.2 up."]}}